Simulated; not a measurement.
{"material": "amorphous SiO₂/largely crystalline HfO₂ with an oxide layer of 75% Zr and 25% Nd", "family": "dipole layers between amorphous silica and largely crystalline hafnia", "design": {"dopant": "Zr", "codopant": "Nd", "share": 25}, "added_cations_1e14_per_cm2": {"Nd": 1.81, "Zr": 5.44}, "method": "Learned potentials made this structure. NEP89 quenched the two films, and PET-MAD relaxed them, and then, with every mass set to 25 u, melted the middle of the stack at 5000 K, held it at 3200 K for 4.5 ps, cooled it to 1400 K in 9 ps and then to 100 K, and relaxed it. r²SCAN in our DFT code at 500 eV (PAW, Γ point, dipole correction) then relaxed it for up to 12 steps, towards 0.12 eV/Å. Atoms tagged 0 stayed where the potentials put them, and those tagged 2 moved as one body. The undoped stacks' and crystalline oxides' values were calculated beforehand in our DFT code, with the same PAW files. A threshold shift is the vacuum step of a blank, which is the same stack with a layer of HfO₂, less this stack's. The learned potential is poor for open 4f shells, so it melted La in place of Nd, and only the DFT relaxation tells the two apart. There Nd is trivalent, with its 4f electrons held in the core, so their levels are left out of the gap.", "check_against_measurements": "This method missed its check: for six elements, differences between mean shifts were 0.32 V off, where 0.25 was allowed and predicting no change gives 0.44. That supports a large change's direction, and not its size. The other quantities are unchecked. No measured shift was compared for Nd. No measured shift was compared for Zr.", "limits": "There is no silicon channel, gate metal or fixed charge, and the layer was put at the interface by hand. The potentials have no explicit long-range electrostatics. PET-MAD's energies favour large dipoles more than r²SCAN's do, so it probably exaggerates differences between layers. The slab's free faces can set its gap. The melt's height is fixed by an assumed volume for each oxide, which the added thickness mostly repeats.", "note": "This is one small glass. Its step scatters from glass to glass by 0.6 to 1.2 V, depending on the layer, so only the mean of many is a prediction. A state's shares are as our DFT code divides it among the atoms, and another division would give other shares.", "caution": "Some of these results are doubtful; see the notes after them.", "zero_of_the_shifts": "The blank only adds HfO₂ to HfO₂, which should shift nothing, yet its vacuum step lies 0.26 ± 0.05 V from that of the stack with no layer, for an unknown cause. So the zero of these shifts is unsure by about that much, and those from the blank were mostly more negative than the measured ones. This layer's mean shift is negative from the blank and positive from the stack with no layer, so the calculation doesn't show which way it moves a threshold.", "threshold_shift_of_all_cells_V": {"mean": -0.208, "standard_error": 0.073, "cells": 128, "mean_from_the_stack_with_no_layer": 0.056}, "r2SCAN": {"vacuum_step_hafnia_less_silica_eV": -1.928, "slab_gap_eV": 4.008, "highest_filled_state_shares": {"O": 0.94, "Si": 0.0, "Hf": 0.01, "Nd": 0.0, "Zr": 0.04}, "lowest_empty_state_shares": {"O": 0.39, "Si": 0.0, "Hf": 0.59, "Nd": 0.0, "Zr": 0.02}, "threshold_shift_V": 0.098, "largest_force_left_eV_per_angstrom": 1.353, "dopants": {"Nd": {"effective_coordination_number": 4.06, "oxygen_bond_angstrom": 2.316, "share_of_its_oxygens_on_Si": 0.44, "share_of_its_oxygens_on_Hf": 0.44}, "Zr": {"effective_coordination_number": 5.58, "oxygen_bond_angstrom": 2.092, "share_of_its_oxygens_on_Si": 0.31, "share_of_its_oxygens_on_Hf": 0.62}}, "Si_O_Si_bridges": 43, "oxygens_on_one_Si": 11, "O_O_bonds": 0}, "structure_from_the_learned_potentials": {"cell_angstrom": [10.5, 10.5, 29.0], "elements": "O O Si O O Si O O O O Si Si O Si O O Si Si Si O Si O O O Si Si O O O O Si Si O O O O Si O O O O O Si O Si Si O Si O O O O Si O O O O O O O O Si O Si Si Si O O Si O O O O O Hf O O O O O O Hf Hf Hf Hf O Hf Hf O O O O O O O Hf O Hf O O O O O O Hf O Hf Hf O O Hf O Hf O O O O O Hf Hf Hf O O Hf O O O Hf O O O Hf Hf O O Hf O O O O Hf Hf O O O O O O Nd Nd Zr O O O O Zr Zr Zr O O O O O Zr Zr O O", "tags": "10011100110111100111001010010100011010000001010000110001011001111111010121122121211112211111222221211221122211222122111111112222111221221211222211111111111111111111111", "positions_angstrom": [[10.38, 5.467, 11.132], [4.109, 6.675, 7.297], [1.584, 4.051, 7.82], [9.39, 10.027, 11.883], [4.191, 4.519, 10.316], [2.695, 4.928, 10.641], [2.352, 7.379, 5.544], [8.678, 5.124, 7.437], [2.96, 1.816, 10.019], [8.911, 3.656, 9.548], [1.629, 8.667, 6.264], [7.016, 7.118, 11.936], [8.385, 7.19, 11.054], [1.025, 9.102, 9.284], [5.465, 0.189, 13.06], [1.655, 8.47, 7.89], [7.398, 9.168, 8.353], [0.355, 6.586, 14.047], [9.067, 10.42, 10.375], [3.186, 1.506, 12.636], [3.836, 0.393, 6.122], [2.869, 3.189, 7.352], [10.19, 7.407, 12.828], [0.127, 3.354, 7.656], [3.139, 7.223, 12.678], [7.943, 5.652, 6.073], [7.91, 9.407, 5.253], [0.42, 7.916, 10.241], [6.96, 10.434, 7.433], [2.384, 9.853, 9.736], [5.672, 6.67, 7.717], [6.789, 10.482, 5.812], [5.194, 10.15, 5.572], [10.331, 10.24, 9.323], [6.196, 8.515, 11.818], [5.534, 3.272, 6.478], [9.984, 7.041, 11.256], [0.074, 8.82, 5.776], [6.182, 8.06, 8.412], [6.534, 6.389, 6.385], [7.602, 4.289, 5.201], [2.514, 9.981, 5.87], [3.943, 3.288, 6.122], [4.757, 10.351, 10.411], [9.007, 8.393, 5.979], [4.998, 9.63, 11.901], [3.984, 0.674, 7.727], [2.973, 6.073, 6.291], [8.116, 2.613, 7.104], [3.692, 1.853, 5.368], [10.456, 1.21, 14.678], [1.782, 4.57, 9.367], [9.042, 3.619, 7.951], [3.614, 4.779, 5.468], [7.008, 1.477, 5.168], [2.63, 6.398, 11.36], [8.846, 6.849, 5.426], [2.239, 3.838, 11.777], [8.607, 3.192, 12.161], [8.65, 8.45, 7.577], [5.913, 5.393, 8.685], [3.572, 0.418, 9.394], [8.276, 1.346, 10.353], [8.029, 2.89, 10.667], [2.303, 2.139, 11.495], [5.747, 4.815, 10.177], [6.142, 5.92, 11.26], [6.513, 3.409, 10.443], [7.038, 2.917, 5.938], [7.85, 9.51, 9.814], [1.665, 5.462, 7.042], [3.64, 8.731, 12.334], [0.516, 6.014, 23.826], [6.795, 8.033, 17.718], [2.927, 4.104, 19.764], [8.157, 7.755, 21.817], [5.436, 0.76, 22.012], [4.396, 5.518, 16.098], [8.201, 2.504, 23.772], [4.165, 9.455, 20.164], [0.511, 2.514, 23.831], [2.91, 7.856, 19.701], [5.703, 6.152, 17.649], [0.138, 6.001, 17.886], [8.219, 7.719, 16.04], [0.509, 9.517, 23.832], [6.909, 4.255, 23.399], [8.092, 7.741, 19.652], [9.407, 9.432, 20.073], [1.571, 5.884, 16.47], [5.46, 1.961, 16.043], [9.323, 6.103, 20.094], [8.157, 4.253, 21.814], [8.201, 9.5, 23.778], [5.436, 4.26, 22.009], [1.659, 7.765, 23.403], [0.186, 0.762, 22.015], [2.816, 0.824, 19.68], [2.907, 7.771, 21.816], [9.517, 0.869, 18.295], [1.61, 2.482, 19.982], [8.157, 0.752, 21.819], [5.436, 7.763, 22.011], [9.312, 2.612, 20.184], [2.675, 4.219, 16.285], [0.184, 7.765, 22.016], [4.321, 2.511, 22.298], [6.907, 7.756, 23.402], [4.177, 7.869, 18.005], [9.292, 4.334, 18.087], [1.657, 0.765, 23.406], [8.206, 5.999, 23.772], [9.572, 2.509, 22.301], [6.893, 2.505, 19.647], [5.76, 2.508, 23.826], [2.952, 9.516, 23.777], [4.164, 2.466, 20.174], [3.653, 3.618, 17.912], [7.876, 4.324, 19.568], [0.257, 9.636, 18.427], [0.161, 2.639, 18.59], [1.93, 7.248, 13.889], [1.024, 3.076, 16.798], [8.02, 0.803, 19.671], [2.908, 4.263, 21.813], [2.957, 6.015, 23.767], [2.954, 2.518, 23.775], [9.574, 6.009, 22.3], [0.43, 4.978, 13.869], [7.993, 9.344, 15.141], [3.77, 5.995, 20.051], [9.57, 9.512, 22.304], [6.906, 0.755, 23.403], [6.753, 0.583, 18.047], [5.764, 6.009, 23.823], [4.324, 6.012, 22.295], [9.322, 7.769, 17.876], [0.186, 4.26, 22.015], [6.879, 9.454, 20.0], [1.679, 9.61, 19.866], [1.662, 4.262, 23.401], [4.32, 9.512, 22.302], [5.759, 9.508, 23.83], [2.907, 0.769, 21.82], [2.81, 2.699, 15.032], [6.899, 6.147, 16.016], [7.185, 6.606, 13.47], [1.459, 0.893, 18.059], [2.616, 8.301, 16.02], [8.596, 0.468, 13.696], [4.456, 1.628, 14.259], [4.297, 6.447, 13.461], [6.774, 6.165, 19.522], [6.33, 4.274, 18.008], [0.689, 2.017, 11.627], [5.694, 5.378, 14.354], [0.03, 3.866, 12.242], [5.536, 9.551, 18.534], [1.341, 7.615, 18.459], [4.184, 0.617, 18.208], [10.003, 6.95, 15.395], [1.22, 4.783, 19.001], [3.147, 0.04, 15.277], [5.487, 2.318, 17.958], [1.487, 1.133, 15.843], [0.84, 9.539, 16.465], [5.399, 3.538, 13.864]]}, "structure_after_r2SCAN": {"cell_angstrom": [10.5, 10.5, 29.0], "elements": "O O Si O O Si O O O O Si Si O Si O O Si Si Si O Si O O O Si Si O O O O Si Si O O O O Si O O O O O Si O Si Si O Si O O O O Si O O O O O O O O Si O Si Si Si O O Si O O O O O Hf O O O O O O Hf Hf Hf Hf O Hf Hf O O O O O O O Hf O Hf O O O O O O Hf O Hf Hf O O Hf O Hf O O O O O Hf Hf Hf O O Hf O O O Hf O O O Hf Hf O O Hf O O O O Hf Hf O O O O O O Nd Nd Zr O O O O Zr Zr Zr O O O O O Zr Zr O O", "tags": "10011100110111100111001010010100011010000001010000110001011001111111010121122121211112211111222221211221122211222122111111112222111221221211222211111111111111111111111", "positions_angstrom": [[10.481, 5.292, 11.276], [4.109, 6.675, 7.297], [1.584, 4.051, 7.82], [9.423, 9.95, 11.899], [4.282, 4.476, 10.362], [2.766, 4.891, 10.605], [2.352, 7.379, 5.544], [8.678, 5.124, 7.437], [3.01, 1.835, 9.86], [8.947, 3.647, 9.54], [1.629, 8.667, 6.264], [7.172, 7.233, 11.784], [8.561, 7.158, 10.964], [1.09, 9.032, 9.337], [5.679, 0.362, 12.712], [1.655, 8.47, 7.89], [7.398, 9.168, 8.353], [0.726, 6.559, 14.122], [9.13, 10.383, 10.397], [3.041, 1.37, 12.44], [3.836, 0.393, 6.122], [2.869, 3.189, 7.352], [10.216, 7.184, 12.93], [0.127, 3.354, 7.656], [3.246, 7.412, 12.351], [7.943, 5.652, 6.073], [7.91, 9.407, 5.253], [0.572, 7.823, 10.331], [6.96, 10.434, 7.433], [2.449, 9.836, 9.734], [5.672, 6.67, 7.717], [6.789, 10.482, 5.812], [5.194, 10.15, 5.572], [10.385, 10.15, 9.365], [6.304, 8.565, 11.563], [5.534, 3.272, 6.478], [10.135, 6.88, 11.33], [0.074, 8.82, 5.776], [6.182, 8.06, 8.412], [6.534, 6.389, 6.385], [7.602, 4.289, 5.201], [2.514, 9.981, 5.87], [3.943, 3.288, 6.122], [4.904, 10.422, 10.172], [9.007, 8.393, 5.979], [5.178, 9.738, 11.637], [3.984, 0.674, 7.727], [2.973, 6.073, 6.291], [8.116, 2.613, 7.104], [3.692, 1.853, 5.368], [10.58, 1.92, 13.824], [1.846, 4.562, 9.345], [9.042, 3.619, 7.951], [3.614, 4.779, 5.468], [7.008, 1.477, 5.168], [2.779, 6.431, 11.148], [8.846, 6.849, 5.426], [2.317, 3.771, 11.718], [8.618, 3.238, 12.202], [8.65, 8.45, 7.577], [5.913, 5.393, 8.685], [3.599, 0.417, 9.315], [8.365, 1.34, 10.521], [8.106, 2.919, 10.688], [2.278, 2.118, 11.277], [5.821, 4.822, 10.196], [6.289, 5.922, 11.313], [6.589, 3.418, 10.441], [7.038, 2.917, 5.938], [7.874, 9.564, 9.79], [1.665, 5.462, 7.042], [3.79, 8.917, 12.052], [0.78, 6.273, 23.042], [6.858, 8.184, 17.05], [3.124, 4.33, 18.926], [8.42, 8.014, 21.033], [5.7, 1.018, 21.228], [4.369, 5.695, 15.686], [8.464, 2.762, 22.987], [4.364, 9.702, 19.417], [0.774, 2.773, 23.047], [3.048, 8.151, 18.925], [5.677, 6.369, 17.218], [0.094, 6.364, 17.234], [8.131, 7.756, 15.258], [0.773, 9.775, 23.048], [7.172, 4.513, 22.615], [8.259, 8.023, 18.902], [9.626, 9.726, 19.337], [1.613, 6.457, 15.606], [5.776, 2.238, 15.392], [9.658, 6.446, 19.258], [8.42, 4.511, 21.029], [8.464, 9.759, 22.993], [5.699, 4.518, 21.225], [1.922, 8.024, 22.619], [0.45, 1.021, 21.231], [2.977, 1.112, 18.901], [3.17, 8.03, 21.032], [9.67, 1.104, 17.483], [1.773, 2.795, 19.238], [8.42, 1.01, 21.035], [5.699, 8.022, 21.227], [9.497, 2.81, 19.438], [2.527, 4.539, 15.687], [0.447, 8.023, 21.232], [4.584, 2.769, 21.514], [7.17, 8.014, 22.618], [4.248, 8.222, 17.243], [9.42, 4.544, 17.455], [1.92, 1.023, 22.622], [8.469, 6.258, 22.988], [9.835, 2.768, 21.516], [7.075, 2.67, 18.966], [6.023, 2.767, 23.042], [3.216, 9.775, 22.992], [4.371, 2.728, 19.406], [3.705, 3.654, 17.146], [7.982, 4.496, 18.888], [0.402, 9.869, 17.624], [0.296, 2.863, 17.842], [2.014, 7.612, 13.42], [0.968, 3.24, 16.002], [8.222, 1.0, 18.91], [3.171, 4.521, 21.029], [3.221, 6.273, 22.983], [3.218, 2.776, 22.99], [9.837, 6.267, 21.516], [1.058, 4.975, 13.809], [8.092, 9.559, 14.692], [4.032, 6.247, 19.12], [9.833, 9.77, 21.519], [7.169, 1.013, 22.619], [6.933, 0.805, 17.314], [6.027, 6.267, 23.039], [4.588, 6.27, 21.51], [9.41, 8.165, 17.17], [0.449, 4.518, 21.231], [7.073, 9.695, 19.275], [1.875, 9.894, 19.062], [1.925, 4.521, 22.617], [4.583, 9.771, 21.517], [6.022, 9.766, 23.045], [3.17, 1.027, 21.035], [2.962, 2.96, 14.551], [6.89, 6.117, 15.645], [7.311, 6.979, 13.4], [1.621, 1.174, 17.302], [2.889, 8.69, 15.289], [8.541, 0.801, 13.378], [4.603, 1.872, 13.788], [4.404, 6.763, 13.248], [7.017, 6.397, 18.936], [6.286, 4.491, 17.596], [0.676, 2.066, 11.307], [5.71, 5.508, 14.007], [0.15, 3.636, 12.449], [5.717, 9.796, 17.797], [1.433, 7.872, 17.783], [4.361, 0.844, 17.485], [9.849, 6.65, 15.234], [1.569, 5.0, 17.828], [3.416, 0.368, 14.852], [5.628, 2.538, 17.318], [1.605, 1.437, 15.078], [0.972, 9.853, 15.642], [5.355, 3.764, 13.283]]}, "notes_on_the_results": {"known_limit": "Where our DFT code holds a lanthanide's 4f shell in the core, it uses pslibrary's PAW files with an added f projector. That projector was set by agreement with VASP, so a repeat in VASP isn't wholly independent. "}, "run_times": ["melt and quench of 2 cells with the learned potential PET-MAD, 64 runs (167 atoms): 2,151 to 5,577 s each on 4 vCPUs (AMD EPYC, Intel Xeon).", "r²SCAN relaxation in our DFT code, 128 runs (167 atoms): 138 to 775 s each on 16 vCPUs (AMD EPYC, Intel Xeon).", "HSE06 single point in our DFT code, 4 runs (167 atoms): 468 to 963 s each on 16 vCPUs (AMD EPYC, Intel Xeon)."]}